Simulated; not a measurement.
{"formula": "YCu9Si2", "space_group": "I4_1/amd", "property": "Bader charges", "method": {"name": "r²SCAN, with Bader's analysis of the density", "program": "our DFT code", "known_error": "In our tests on over 100 crystals, our DFT code's and VASP's mean charges of an element differed by 0.01 e in the median, and by about 0.3 e at most, in perchlorates, where our DFT code's match a calculation with all the electrons."}, "notes": ["Sites are numbered by element in the order of the structure's list, and are given only where an element's atoms differ by 0.05 e or more.", "A Bader charge is not an oxidation state: in a salt it's usually smaller, and in an alloy it also counts how the atoms share the space.", "Our own script averages the atoms' charges, and gives any maximum of the density on a bond between two like atoms of a non-metal or metalloid to those atoms.", "Electrons between the atoms, as in an electride, count as an atom's unless the density has a maximum there."], "values": {"mean_charges_e": {"Y": 1.8, "Cu": -0.2, "Si": -0.01}, "charges_of_unlike_sites_e": {"Cu1": -0.05, "Cu2": -0.22}, "mean_basin_volumes_Å3": {"Y": 15.1, "Cu": 12.8, "Si": 13.5}}, "structure": {"origin_choice": 2, "cell": {"a": 9.92, "c": 6.385}, "sites": [["Y", "4a", 0, 0.75, 0.125], ["Cu", "4b", 0, 0.25, 0.375], ["Cu", "32i", 0.1226, 0.0445, 0.1861], ["Si", "8d", 0, 0, 0.5]], "relaxed_in": "r²SCAN", "starting_structure": "a calculated one from the Alexandria database"}, "ground_state": {"method": "r²SCAN", "program": "our DFT code", "energy_above_hull_meV_per_atom": 41, "magnetic_order": "none"}, "run_times": {"this_property": ["Our DFT code, r²SCAN single point with Bader charges (24 atoms, 320 k-points): 47 s on 16 vCPUs (Intel Xeon)."]}}